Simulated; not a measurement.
{"material": "P6₃/mmc Ta₃AlC₂(0001) on Fm-3m ThP(100)", "family": "joints between two conductors", "design": {"substrate": "ThP", "film": "Ta3AlC2", "fit": 1}, "method": "One abrupt interface between two stoichiometric slabs in vacuum, at 0 K, with the film strained to the substrate. Each crystal was relaxed beforehand in r²SCAN+rVV10 in VASP. The learned potential PET-MAD ranked its faces and endings, and with D3 chose the arrangement, and but for a ferromagnet set the film's thinning and inner displacements and each slab's far face, which DFT holds as they are. r²SCAN+rVV10 in our DFT code (PAW, 480 eV, dipole correction) relaxed up to 6 Å on each side of the interface, and the same atoms of each slab alone, for up to three pairs of endings. The values are those of the pair with the highest work of separation less what its two cuts cost in the potential.", "check_against_measurements": {"summary": "The works were compared with published values for 30 pairs. The 6 pairs of solid elements, whose values rest on estimated surface energies, were 0.27 J/m² off (root mean square), but the 24 of a metal on a carbide, nitride or boride, mostly measured as liquid drops and then raised by 28% (the median by which the solid metals' calculated surface energies exceed their liquids' measured surface tensions), were 1.3 J/m² too high on average, and their differences hardly beat predicting none (1.15 against 1.26 J/m²). The work functions of 41 faces, nearly all of elements, were 0.31 eV off, and 0.11 eV too low on average. Works between other compounds, and the distance, are unchecked. About a fifth of the library was added after this comparison: most of its magnets, ordered alloys and semimetals, every crystal of over 24 atoms, and those with Pr, Nd or a noble gas.", "properties": {"work of separation": {"bar": "missed, with an error in a change of 1.18 J/m², against a bar of 0.45 and 1.44 for predicting no change", "least_change_taken_as_resolved": "1.45 J/m²"}, "contact potential": {"bar": "missed, with an error in a change of 0.41 eV, against a bar of 0.30 and 0.82 for predicting no change", "least_change_taken_as_resolved": "0.45 eV"}}}, "warnings": ["Nothing tests whether the two crystals would react, or whether this interface could be grown. Other faces, endings or oxygen contents can give very different values."], "substrate": {"formula": "ThP", "space_group": "Fm-3m", "lattice_lengths_A": [5.854, 5.854, 5.854], "face": "(100)", "cells_in_the_ending": 1, "outer_planes_before_relaxing": "ThP, ThP at 2.9 Å", "bare_work_function_eV": 2.87}, "film": {"formula": "Ta3AlC2", "space_group": "P6_3/mmc", "lattice_lengths_A": [3.081, 3.081, 19.154], "face": "(0001)", "cells_in_the_ending": 1, "outer_planes_before_relaxing": "Ta, C at 1.3 Å, Ta at 2.6 Å", "bare_work_function_eV": 5.09}, "fit": "15 cells of Ta₃AlC₂(0001) on 7 of ThP(100), with [1-210] along [01-3], in 120.0 Å² and 236 atoms; the film is strained by +0.5% and −3.3% in the plane and +1.2% along its normal", "values": {"work_of_separation_J_per_m2": 2.87, "shortest_distance_across_A": 2.58, "contact_potential_eV": 2.22}, "standard_errors": {}, "definitions": {"work_of_separation_J_per_m2": "The energy to part the interface into two relaxed slabs, with the film still strained.", "shortest_distance_across_A": "The shortest distance between an atom of the substrate and one of the film.", "contact_potential_eV": "The film's work function less the substrate's, on the bare faces that join."}, "search": ["the learned potential PET-MAD, with D3's dispersion, relaxed 32 placings of 2 pairs of endings, and has a work of separation of 3.33 J/m² for this one", "ThP ends, before relaxing and in one cell of its face, in ThP, ThP at 2.9 Å", "Ta₃AlC₂ ends, before relaxing and in one cell of its face, in Ta, C at 1.3 Å, Ta at 2.6 Å"], "other_endings": [], "bonding": "shortest distance across 2.58 Å (Ta–P, the film's atom first); contacts within 1.17 times their covalent radii and 0.7 Å of both atoms' shortest: Ta–P 15.8 per nm² at 2.58–3.22 Å, Ta–Th 8.3 per nm² at 2.98–3.24 Å", "structure": {"cell_A": [[4.14, 8.279, 0.0], [-12.419, 4.14, 0.0], [0.0, 0.0, 43.2]], "symbols": "Th P Th P Th P Th P Th P Th P Th P Th P Th P Th P Th P Th P Th P Th P Th P Th P Th P Th P Th P Th P Th P Th P Th P Th P Th P Th P Th P Th P Al Ta C Ta C Ta Al Ta C Ta C Ta Al Ta C Ta C Ta Al Ta C Ta C Ta Al Ta C Ta C Ta Al Ta C Ta C Ta Al Ta C Ta C Ta Al Ta C Ta C Ta Al Ta C Ta C Ta Al Ta C Ta C Ta Al Ta C Ta C Ta Al Ta C Ta C Ta Al Ta C Ta C Ta Al Ta C Ta C Ta Al Ta C Ta C Ta Al Ta C Ta C Ta Al Ta C Ta C Ta Al Ta C Ta C Ta Al Ta C Ta C Ta Al Ta C Ta C Ta Al Ta C Ta C Ta Al Ta C Ta C Ta Al Ta C Ta C Ta Al Ta C Ta C Ta Al Ta C Ta C Ta Al Ta C Ta C Ta Al Ta C Ta C Ta Al Ta C Ta C Ta Al Ta C Ta C Ta Al Ta C Ta C Ta", "substrate_atoms": 56, "positions_from_the_learned_potential_A": [[-6.2, 6.21, 7.57], [-8.27, 4.14, 7.36], [-8.28, 4.14, 10.36], [-6.21, 6.21, 10.35], [-6.19, 6.24, 13.31], [-8.27, 4.16, 13.21], [-8.11, 4.12, 16.02], [-6.15, 6.53, 16.67], [-6.2, 10.35, 7.57], [-8.27, 8.28, 7.36], [-8.28, 8.28, 10.36], [-6.21, 10.35, 10.35], [-6.21, 10.35, 13.23], [-8.28, 8.25, 13.21], [-8.48, 8.29, 16.02], [-6.21, 10.34, 16.06], [-2.06, 6.21, 7.57], [-4.13, 4.14, 7.36], [-4.14, 4.14, 10.36], [-2.07, 6.21, 10.35], [-2.05, 6.21, 13.3], [-4.12, 4.16, 13.2], [-4.1, 4.35, 16.0], [-1.88, 6.25, 16.63], [-2.06, 10.35, 7.57], [-4.13, 8.28, 7.36], [-4.14, 8.28, 10.36], [-6.21, 2.07, 10.35], [-6.19, 2.1, 13.33], [-4.12, 8.29, 13.21], [-3.93, 8.44, 16.01], [-5.99, 2.13, 16.59], [-10.34, 6.21, 7.57], [-8.27, 12.42, 7.36], [-12.42, 4.14, 10.36], [-10.35, 6.21, 10.35], [-10.36, 6.19, 13.3], [4.13, 8.26, 13.21], [3.95, 8.11, 16.0], [-10.42, 5.86, 16.7], [2.08, 6.21, 7.57], [0.01, 4.14, 7.36], [0.0, 4.14, 10.36], [2.07, 6.21, 10.35], [2.06, 6.18, 13.33], [-0.01, 4.12, 13.2], [-0.02, 3.92, 16.0], [1.85, 6.18, 16.59], [-2.06, 2.07, 7.57], [0.01, 8.28, 7.36], [0.0, 8.28, 10.36], [-2.07, 2.07, 10.35], [-2.08, 2.07, 13.3], [0.0, 8.28, 13.14], [-0.0, 8.3, 15.9], [-2.24, 2.03, 16.59], [-4.47, 6.12, 35.84], [-5.94, 5.11, 33.62], [-4.35, 4.38, 32.35], [-4.43, 6.13, 31.03], [-5.89, 5.13, 29.71], [-4.3, 4.39, 28.42], [-4.37, 6.15, 26.18], [-4.3, 4.39, 23.94], [-5.89, 5.11, 22.67], [-4.42, 6.1, 21.37], [-4.36, 4.34, 20.03], [-5.95, 5.08, 18.78], [-7.51, 5.84, 35.84], [-8.97, 4.84, 33.62], [-7.39, 4.11, 32.35], [-7.46, 5.86, 31.03], [-8.92, 4.85, 29.71], [-7.34, 4.12, 28.42], [-7.41, 5.87, 26.18], [-7.34, 4.12, 23.94], [-8.93, 4.83, 22.67], [-7.48, 5.83, 21.37], [-7.4, 4.08, 20.05], [-9.01, 4.88, 18.83], [0.22, 3.91, 35.84], [-1.24, 2.91, 33.62], [0.34, 2.17, 32.35], [0.26, 3.93, 31.03], [-1.19, 2.92, 29.71], [0.39, 2.19, 28.42], [0.32, 3.94, 26.18], [0.39, 2.19, 23.94], [-1.19, 2.92, 22.66], [0.27, 3.96, 21.33], [0.35, 2.21, 20.06], [-1.26, 2.9, 18.8], [-2.82, 3.63, 35.84], [-4.28, 2.63, 33.62], [-2.69, 1.9, 32.35], [-2.77, 3.65, 31.03], [-4.23, 2.64, 29.71], [-2.65, 1.91, 28.42], [-2.72, 3.66, 26.18], [-2.65, 1.91, 23.94], [-4.23, 2.63, 22.66], [-2.79, 3.63, 21.34], [-2.7, 1.89, 20.01], [-4.29, 2.58, 18.65], [-5.85, 3.36, 35.84], [-3.18, 10.63, 33.62], [-1.59, 9.9, 32.35], [-5.81, 3.37, 31.03], [-3.13, 10.64, 29.71], [-1.54, 9.91, 28.42], [-5.75, 3.39, 26.18], [-1.54, 9.91, 23.94], [-3.13, 10.64, 22.67], [-5.8, 3.35, 21.33], [-1.6, 9.89, 19.99], [-3.21, 10.62, 18.76], [-8.89, 3.08, 35.84], [-6.21, 10.36, 33.62], [-4.63, 9.63, 32.35], [-8.84, 3.1, 31.03], [-6.16, 10.37, 29.71], [-4.58, 9.64, 28.42], [-8.79, 3.11, 26.18], [-4.58, 9.64, 23.94], [-6.17, 10.36, 22.67], [-8.86, 3.07, 21.34], [-4.66, 9.61, 20.01], [-6.21, 10.34, 18.58], [-10.54, 5.56, 35.84], [-12.01, 4.56, 33.62], [-10.42, 3.83, 32.35], [-10.5, 5.58, 31.03], [-11.96, 4.57, 29.71], [-10.38, 3.84, 28.42], [-10.45, 5.59, 26.18], [-10.37, 3.84, 23.94], [-11.96, 4.57, 22.66], [-10.5, 5.58, 21.36], [-10.42, 3.79, 20.02], [-11.93, 4.63, 18.84], [-1.16, 1.15, 35.84], [1.52, 8.43, 33.62], [3.1, 7.69, 32.35], [-1.12, 1.17, 31.03], [1.57, 8.44, 29.71], [3.15, 7.7, 28.42], [-1.06, 1.18, 26.18], [3.15, 7.7, 23.94], [1.56, 8.44, 22.66], [-1.12, 1.17, 21.35], [3.11, 7.71, 20.03], [1.59, 8.44, 18.66], [-0.06, 9.15, 35.84], [-1.52, 8.15, 33.62], [0.07, 7.42, 32.35], [-0.01, 9.17, 31.03], [-1.47, 8.16, 29.71], [0.11, 7.43, 28.42], [0.04, 9.18, 26.18], [0.11, 7.43, 23.94], [-1.47, 8.16, 22.65], [-0.02, 9.17, 21.29], [0.06, 7.44, 19.96], [-1.59, 8.13, 18.66], [-3.09, 8.88, 35.84], [-4.56, 7.87, 33.62], [-2.97, 7.14, 32.35], [-3.05, 8.89, 31.03], [-4.51, 7.89, 29.71], [-2.92, 7.15, 28.42], [-2.99, 8.91, 26.18], [-2.92, 7.15, 23.94], [-4.5, 7.88, 22.66], [-3.05, 8.9, 21.33], [-2.98, 7.14, 20.03], [-4.63, 7.82, 18.86], [-6.13, 8.6, 35.84], [-7.59, 7.6, 33.62], [-6.01, 6.87, 32.35], [-6.08, 8.62, 31.03], [-7.54, 7.61, 29.71], [-5.96, 6.88, 28.42], [-6.03, 8.63, 26.18], [-5.96, 6.88, 23.94], [-7.55, 7.61, 22.67], [-6.09, 8.62, 21.35], [-6.02, 6.81, 20.11], [-7.54, 7.56, 18.83], [-7.78, 11.08, 35.84], [-9.25, 10.08, 33.62], [-7.66, 9.35, 32.35], [-7.74, 11.1, 31.03], [-9.2, 10.09, 29.71], [-7.62, 9.36, 28.42], [-7.69, 11.11, 26.18], [-7.62, 9.36, 23.94], [-9.21, 10.1, 22.66], [-7.74, 11.09, 21.33], [-7.65, 9.35, 20.01], [-9.22, 10.11, 18.76], [1.6, 6.67, 35.84], [0.14, 5.67, 33.62], [1.72, 4.93, 32.35], [1.64, 6.69, 31.03], [0.19, 5.68, 29.71], [1.77, 4.94, 28.42], [1.7, 6.7, 26.18], [1.77, 4.94, 23.94], [0.19, 5.69, 22.66], [1.63, 6.7, 21.32], [1.71, 4.98, 20.0], [0.14, 5.75, 18.62], [-1.44, 6.39, 35.84], [-2.9, 5.39, 33.62], [-1.31, 4.66, 32.35], [-1.39, 6.41, 31.03], [-2.85, 5.4, 29.71], [-1.27, 4.67, 28.42], [-1.34, 6.42, 26.18], [-1.27, 4.67, 23.94], [-2.84, 5.4, 22.66], [-1.38, 6.42, 21.32], [-1.3, 4.68, 20.02], [-2.89, 5.39, 18.81], [-9.16, 8.32, 35.84], [-10.63, 7.32, 33.62], [-9.04, 6.59, 32.35], [-9.12, 8.34, 31.03], [-10.58, 7.33, 29.71], [-9.0, 6.6, 28.42], [-9.07, 8.35, 26.18], [-8.99, 6.6, 23.94], [-10.58, 7.34, 22.66], [-9.13, 8.36, 21.35], [-9.05, 6.62, 20.06], [-10.61, 7.35, 18.78]], "relaxed_positions_A": [[-6.2, 6.21, 7.57], [-8.27, 4.14, 7.36], [-8.28, 4.14, 10.36], [-6.21, 6.21, 10.35], [-6.19, 6.24, 13.3], [-8.27, 4.16, 13.2], [-8.17, 4.04, 16.04], [-6.17, 6.47, 16.66], [-6.2, 10.35, 7.57], [-8.27, 8.28, 7.36], [-8.28, 8.28, 10.36], [-6.21, 10.35, 10.35], [-6.21, 10.34, 13.25], [-8.28, 8.25, 13.21], [-8.45, 8.31, 16.05], [-6.21, 10.3, 16.07], [-2.06, 6.21, 7.57], [-4.13, 4.14, 7.36], [-4.14, 4.14, 10.36], [-2.07, 6.21, 10.35], [-2.04, 6.21, 13.33], [-4.12, 4.17, 13.2], [-4.07, 4.28, 16.04], [-1.87, 6.28, 16.64], [-2.06, 10.35, 7.57], [-4.13, 8.28, 7.36], [-4.14, 8.28, 10.36], [-6.21, 2.07, 10.35], [-6.17, 2.1, 13.34], [-4.13, 8.27, 13.23], [-3.94, 8.46, 16.07], [-5.99, 2.17, 16.57], [-10.34, 6.21, 7.57], [-8.27, 12.42, 7.36], [-12.42, 4.14, 10.36], [-10.35, 6.21, 10.35], [-10.37, 6.17, 13.31], [4.13, 8.28, 13.22], [3.99, 8.05, 16.06], [-10.38, 5.92, 16.69], [2.08, 6.21, 7.57], [0.01, 4.14, 7.36], [0.0, 4.14, 10.36], [2.07, 6.21, 10.35], [2.04, 6.18, 13.34], [-0.01, 4.11, 13.2], [0.02, 3.98, 16.05], [1.85, 6.17, 16.57], [-2.06, 2.07, 7.57], [0.01, 8.28, 7.36], [0.0, 8.28, 10.36], [-2.07, 2.07, 10.35], [-2.09, 2.07, 13.33], [0.01, 8.27, 13.15], [-0.0, 8.33, 15.95], [-2.17, 2.02, 16.56], [-4.49, 6.12, 35.9], [-5.96, 5.12, 33.69], [-4.37, 4.39, 32.42], [-4.45, 6.14, 31.1], [-5.91, 5.13, 29.78], [-4.33, 4.4, 28.49], [-4.39, 6.15, 26.25], [-4.32, 4.4, 24.01], [-5.9, 5.12, 22.73], [-4.44, 6.12, 21.42], [-4.37, 4.36, 20.09], [-5.96, 5.09, 18.84], [-7.53, 5.85, 35.9], [-8.99, 4.85, 33.69], [-7.41, 4.11, 32.42], [-7.48, 5.87, 31.1], [-8.94, 4.86, 29.78], [-7.36, 4.12, 28.49], [-7.43, 5.88, 26.25], [-7.36, 4.12, 24.01], [-8.94, 4.85, 22.74], [-7.48, 5.85, 21.42], [-7.41, 4.1, 20.11], [-9.0, 4.89, 18.87], [0.2, 3.92, 35.9], [-1.26, 2.91, 33.69], [0.32, 2.18, 32.42], [0.24, 3.93, 31.1], [-1.22, 2.92, 29.78], [0.37, 2.19, 28.49], [0.3, 3.94, 26.25], [0.37, 2.19, 24.01], [-1.2, 2.93, 22.72], [0.26, 3.95, 21.38], [0.34, 2.22, 20.1], [-1.25, 2.92, 18.83], [-2.84, 3.64, 35.9], [-4.3, 2.64, 33.69], [-2.72, 1.91, 32.42], [-2.79, 3.66, 31.1], [-4.25, 2.65, 29.78], [-2.67, 1.92, 28.49], [-2.74, 3.67, 26.25], [-2.67, 1.92, 24.01], [-4.24, 2.64, 22.72], [-2.79, 3.65, 21.4], [-2.71, 1.89, 20.06], [-4.3, 2.61, 18.76], [-5.87, 3.36, 35.9], [-3.2, 10.64, 33.69], [-1.61, 9.91, 32.42], [-5.83, 3.38, 31.1], [-3.15, 10.65, 29.78], [-1.57, 9.92, 28.49], [-5.77, 3.39, 26.25], [-1.56, 9.92, 24.01], [-3.14, 10.65, 22.72], [-5.83, 3.36, 21.4], [-1.61, 9.89, 20.06], [-3.19, 10.63, 18.82], [-8.91, 3.09, 35.9], [-6.23, 10.37, 33.69], [-4.65, 9.63, 32.42], [-8.86, 3.11, 31.1], [-6.18, 10.38, 29.78], [-4.6, 9.64, 28.49], [-8.81, 3.12, 26.25], [-4.6, 9.64, 24.01], [-6.18, 10.37, 22.73], [-8.87, 3.1, 21.39], [-4.66, 9.62, 20.07], [-6.21, 10.34, 18.66], [-10.56, 5.57, 35.9], [-12.03, 4.57, 33.69], [-10.44, 3.84, 32.42], [-10.52, 5.59, 31.1], [-11.98, 4.58, 29.78], [-10.4, 3.85, 28.49], [-10.47, 5.6, 26.25], [-10.4, 3.85, 24.01], [-11.97, 4.58, 22.73], [-10.51, 5.6, 21.43], [-10.43, 3.82, 20.06], [-11.97, 4.63, 18.89], [-1.18, 1.16, 35.9], [1.5, 8.43, 33.69], [3.08, 7.7, 32.42], [-1.14, 1.17, 31.1], [1.54, 8.44, 29.78], [3.13, 7.71, 28.49], [-1.08, 1.19, 26.25], [3.13, 7.71, 24.01], [1.55, 8.45, 22.72], [-1.13, 1.18, 21.41], [3.1, 7.72, 20.09], [1.58, 8.44, 18.77], [-0.08, 9.16, 35.9], [-1.54, 8.16, 33.69], [0.04, 7.43, 32.42], [-0.03, 9.18, 31.1], [-1.49, 8.17, 29.78], [0.09, 7.44, 28.49], [0.02, 9.19, 26.25], [0.09, 7.44, 24.01], [-1.48, 8.17, 22.72], [-0.03, 9.18, 21.37], [0.06, 7.44, 20.05], [-1.56, 8.13, 18.77], [-3.11, 8.88, 35.9], [-4.58, 7.88, 33.69], [-2.99, 7.15, 32.42], [-3.07, 8.9, 31.1], [-4.53, 7.89, 29.78], [-2.95, 7.16, 28.49], [-3.01, 8.91, 26.25], [-2.94, 7.16, 24.01], [-4.52, 7.89, 22.73], [-3.07, 8.9, 21.4], [-2.98, 7.14, 20.1], [-4.61, 7.83, 18.91], [-6.15, 8.61, 35.9], [-7.61, 7.61, 33.69], [-6.03, 6.87, 32.42], [-6.1, 8.63, 31.1], [-7.56, 7.62, 29.78], [-5.98, 6.88, 28.49], [-6.05, 8.64, 26.25], [-5.98, 6.88, 24.01], [-7.56, 7.61, 22.73], [-6.1, 8.63, 21.42], [-6.03, 6.83, 20.14], [-7.55, 7.57, 18.87], [-7.8, 11.09, 35.9], [-9.27, 10.09, 33.69], [-7.68, 9.36, 32.42], [-7.76, 11.11, 31.1], [-9.22, 10.1, 29.78], [-7.64, 9.37, 28.49], [-7.71, 11.12, 26.25], [-7.64, 9.37, 24.01], [-9.21, 10.11, 22.72], [-7.75, 11.1, 21.37], [-7.65, 9.36, 20.07], [-9.23, 10.11, 18.82], [1.58, 6.67, 35.9], [0.12, 5.67, 33.69], [1.7, 4.94, 32.42], [1.62, 6.69, 31.1], [0.16, 5.68, 29.78], [1.75, 4.95, 28.49], [1.68, 6.7, 26.25], [1.75, 4.95, 24.01], [0.18, 5.69, 22.72], [1.63, 6.7, 21.39], [1.71, 4.98, 20.06], [0.14, 5.73, 18.74], [-1.46, 6.4, 35.9], [-2.92, 5.4, 33.69], [-1.34, 4.67, 32.42], [-1.41, 6.42, 31.1], [-2.87, 5.41, 29.78], [-1.29, 4.68, 28.49], [-1.36, 6.43, 26.25], [-1.29, 4.68, 24.01], [-2.85, 5.4, 22.73], [-1.4, 6.42, 21.39], [-1.32, 4.68, 20.07], [-2.9, 5.4, 18.84], [-9.18, 8.33, 35.9], [-10.65, 7.33, 33.69], [-9.06, 6.6, 32.42], [-9.14, 8.35, 31.1], [-10.6, 7.34, 29.78], [-9.02, 6.61, 28.49], [-9.09, 8.36, 26.25], [-9.02, 6.61, 24.01], [-10.59, 7.35, 22.73], [-9.13, 8.35, 21.4], [-9.06, 6.62, 20.11], [-10.61, 7.35, 18.83]], "largest_force_eV_per_A": 0.06}, "run_times": ["structure search with the learned potential PET-MAD and D3 (236 atoms): 287 s on 16 vCPUs (AMD EPYC).", "r²SCAN+rVV10 relaxation of a slab in our DFT code, 3 runs (56 to 236 atoms): 42 to 885 s each on 16 vCPUs (AMD EPYC).", "r²SCAN+rVV10 single point of a slab in our DFT code, 2 runs (180 to 236 atoms): 172 to 410 s each on 60 vCPUs (AMD EPYC).", "r²SCAN+rVV10 single point of a slab in our DFT code (56 atoms): 85 s on 16 vCPUs (AMD EPYC)."]}